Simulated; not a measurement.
{"formula": "Sc3Ni8Al", "space_group": "R3m", "property": "electric field gradients and quadrupole couplings", "method": {"name": "r²SCAN", "program": "our DFT code", "known_error": "In our tests on 74 crystals, 83 quadrupole couplings of various elements lay typically 10% from the measured ones, and within 25% four times in five, though small ones can be far off."}, "notes": ["The gradients are for atoms at rest. Vzz is the tensor's principal value of largest size. A coupling is the size of eQVzz/h, for the isotope's tabulated quadrupole moment Q (Stone, IAEA, INDC(NDS)-0833, 2021). A site's number counts its element's sites in the structure's order.", "The gradient at Ni1, Ni2, Ni3 and Ni4 is less sure than the known error says. In our repeats of gradients over 0.3 × 10²¹ V/m² that passed our other checks, our DFT code's and VASP's sizes differed by over a quarter at 17 of 48 sites of Ni and 12 of 44 of Ir, against 4% of all others."], "structure": {"cell": {"a": 4.793, "c": 23.508}, "sites": [["Sc", "3a", 0, 0, 0], ["Sc", "3a", 0, 0, 0.1273], ["Sc", "3a", 0, 0, 0.5086], ["Ni", "3a", 0, 0, 0.3154], ["Ni", "3a", 0, 0, 0.8155], ["Ni", "9b", 0.1676, 0.8324, 0.3982], ["Ni", "9b", 0.1671, 0.8329, 0.9001], ["Al", "3a", 0, 0, 0.6315]], "relaxed_in": "r²SCAN", "starting_structure": "a calculated one from the Alexandria database"}, "values": {"sites": {"Sc1": {"Vzz_1e21_V_per_m2": 0.27, "asymmetry": 0.0, "isotope": "45Sc", "quadrupole_coupling_size_MHz": 1.41, "highest_NQR_line_MHz": 0.303}, "Sc2": {"Vzz_1e21_V_per_m2": -0.37, "asymmetry": 0.0, "isotope": "45Sc", "quadrupole_coupling_size_MHz": 1.95, "highest_NQR_line_MHz": 0.417}, "Sc3": {"Vzz_1e21_V_per_m2": 0.2, "asymmetry": 0.0, "isotope": "45Sc", "quadrupole_coupling_size_MHz": 1.04, "highest_NQR_line_MHz": 0.223}, "Ni1": {"Vzz_1e21_V_per_m2": -3.56, "asymmetry": 0.0, "isotope": "61Ni", "quadrupole_coupling_size_MHz": 13.9, "highest_NQR_line_MHz": 6.97}, "Ni2": {"Vzz_1e21_V_per_m2": -4.56, "asymmetry": 0.0, "isotope": "61Ni", "quadrupole_coupling_size_MHz": 17.9, "highest_NQR_line_MHz": 8.93}, "Ni3": {"Vzz_1e21_V_per_m2": -4.52, "asymmetry": 0.14, "isotope": "61Ni", "quadrupole_coupling_size_MHz": 17.7, "highest_NQR_line_MHz": 8.88}, "Ni4": {"Vzz_1e21_V_per_m2": -4.32, "asymmetry": 0.08, "isotope": "61Ni", "quadrupole_coupling_size_MHz": 16.9, "highest_NQR_line_MHz": 8.47}, "Al": {"Vzz_1e21_V_per_m2": -0.06, "asymmetry": 0.0, "Vzz_axis": "along c (towards a neighbouring Sc)", "isotope": "27Al", "quadrupole_coupling_size_MHz": 0.199, "highest_NQR_line_MHz": 0.06}}}, "ground_state": {"method": "r²SCAN", "program": "our DFT code", "energy_above_hull_meV_per_atom": 18, "magnetic_order": "none"}, "notes_on_the_results": {"notes": ["By Löwdin's projections, Al's p orbital along the axis of Vzz holds 0.87 electrons, and the two across it 0.88 each on average. These counts move charge from anions to cations, so they compare only between sites with like neighbours, and to about 0.03 electron. In our tests an imbalance of under 0.2 electron followed the gradient poorly.", "At Sc1, Sc2, Sc3, Ni1, Ni2, Ni3 and Ni4, a coarser mesh of k-points may change the gradient by up to a quarter, or by 0.04 × 10²¹ V/m² where it is small."]}, "run_times": {"this_property": ["Our DFT code, r²SCAN single point with electric field gradients (12 atoms, 1,323 k-points): 25 s on 16 vCPUs (AMD EPYC).", "Our DFT code, r²SCAN single point with electric field gradients (12 atoms, 784 k-points): 57 s on 4 vCPUs (AMD EPYC).", "Our DFT code, r²SCAN single point (12 atoms, 784 k-points): 70 s on 4 vCPUs (AMD EPYC).", "Together these used 15 vCPU-minutes."]}}